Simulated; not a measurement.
{"formula": "TbTm3(PO4)4", "space_group": "Cm", "property": "band gap", "method": {"name": "HSE06, without phonons or spin–orbit coupling", "program": "our DFT code"}, "notes": ["Whether the gap is direct is left open, since the calculated cell is nearly 2 copies of a smaller one, whose bands it folds together.", "Real 4f levels can lie within the gap, and absorb light below it.", "The remaining notes are on the crystal's structure and ground state.", "Tb and Tm are calculated as trivalent, with their 4f electrons held in the core, so those moments and levels are left out. Their PAW files are pslibrary's, regenerated with an added f projector that was set by agreement with VASP."], "structure": {"cell": {"a": 9.075, "b": 6.835, "c": 9.075, "beta": 97.72}, "sites": [["Tb", "2a", 0.0002, 0, 0.0001], ["Tm", "2a", 0.125, 0, 0.6242], ["Tm", "2a", 0.5002, 0, 0.5002], ["Tm", "2a", 0.6254, 0, 0.126], ["P", "2a", 0.252, 0, 0.2516], ["P", "2a", 0.3762, 0, 0.8733], ["P", "2a", 0.7484, 0, 0.7486], ["P", "2a", 0.8742, 0, 0.3769], ["O", "2a", 0.2076, 0, 0.8793], ["O", "2a", 0.2444, 0, 0.4202], ["O", "2a", 0.3832, 0, 0.7047], ["O", "2a", 0.4208, 0, 0.2441], ["O", "2a", 0.7055, 0, 0.3839], ["O", "2a", 0.7399, 0, 0.9172], ["O", "2a", 0.8803, 0, 0.2082], ["O", "2a", 0.9167, 0, 0.7399], ["O", "4b", 0.1677, 0.3237, 0.6681], ["O", "4b", 0.1722, 0.1771, 0.1717], ["O", "4b", 0.4559, 0.3241, 0.4568], ["O", "4b", 0.4566, 0.1745, 0.9555]], "relaxed_in": "r²SCAN", "starting_structure": "a guess, made by putting other elements into another crystal's structure, and relaxing or resizing it with learned potentials"}, "values": {"band_gap_eV": 8.08, "gap_type": null, "least_direct_gap_eV": null}, "ground_state": {"method": "r²SCAN", "program": "our DFT code", "energy_above_hull_meV_per_atom": 2, "band_gap_eV": 6.94, "magnetic_order_without_4f_moments": "none"}, "notes_on_the_results": {"notes": ["The remaining notes are on the crystal's structure and ground state.", "Tb's filled 4f level can really lie above the anions' bands, and narrow the gap greatly. Tb₂O₃'s measured optical gap is 3.8 eV (quoted by Gillen et al., arXiv:1208.0503), while in our test HSE06 gave 5.1 with Tb's 4f shell frozen. Tm's empty 4f level may really lie below the conduction band, and narrow the gap."], "on_the_method": {"known_error": "In our tests on 19 crystals other than halides to which it gave over 6 eV, HSE06 missed the measured gap, mostly an edge of absorption, by 0.65 eV on average, and was usually too narrow."}}, "run_times": {"this_property": ["Our DFT code, HSE06 single point with band energies (24 atoms, 18 k-points, bands at 6 k-points): 4.1 min on 16 vCPUs (Intel Xeon)."]}}